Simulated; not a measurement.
{"formula": "AgPbAsS3", "space_group": "P2_1/c", "property": "point defect", "of": {"defect": "Ge on As's site"}, "method": {"name": "HSE06 supercell at one k-point, with the atoms held where r²SCAN left them after a search in PBEsol, and corrected for its size", "program": "VASP 6.6.1, with our DFT code for the band gap and the permittivities, and pydefect 0.10.1 for the correction"}, "notes": ["Charges from +1 to −1 were calculated, in a supercell of 48 atoms whose images lie 9.6 Å apart. There, at one mean-value k-point, away from Γ, VASP relaxed eight defect structures with PBEsol, and then, with r²SCAN, the best at each charge that the defect held. A relaxation stops, often at its first step in the second functional, once it is predicted to gain under 4 meV more in the first or 8 meV in the second, and that gain is counted. One that runs out of steps may have up to 50 meV left. The size correction (after Kumagai and Oba) uses a static permittivity of 19 to 32 by axis.", "Only the nearest neighbours are listed, so longer bonds may be left out.", "The remaining notes are on the crystal's structure and ground state.", "r²SCAN puts Cu's and Ag's filled d levels too high, so such a compound's gap is typically 0.6 to 1.1 eV too narrow, and can close.", "With spin–orbit coupling a gap in r²SCAN is usually too narrow, so it needn't be nearer the real one than the gap without."], "caution": "The crystal's structure or ground state is in some doubt; see the notes after the results.", "structure": {"cell": {"a": 6.045, "b": 12.667, "c": 7.417, "beta": 90.12}, "sites": [["Ag", "4e", 0.1931, 0.2367, 0.3909], ["Pb", "4e", 0.2581, 0.5877, 0.3393], ["As", "4e", 0.2729, 0.5937, 0.8488], ["S", "4e", 0.0958, 0.1277, 0.6556], ["S", "4e", 0.2794, 0.0497, 0.1636], ["S", "4e", 0.381, 0.7159, 0.6434]], "relaxed_in": "r²SCAN", "starting_structure": "a measured one from the Crystallography Open Database"}, "values": {"host_band_gap_eV": 2.09, "stable_charges": [1, -1], "transition_levels": [{"charges": "+1/-1", "above_valence_band_eV": 0.67, "below_conduction_band_eV": 1.41}]}, "ground_state": {"method": "r²SCAN", "program": "our DFT code", "energy_above_hull_meV_per_atom": 0, "magnetic_order": "none"}, "notes_on_the_results": {"notes": ["VASP then ran HSE06 on four of the defect's structures and on the perfect cell, with the atoms held. Those are the states that were stable in r²SCAN or might become so, and the hybrid hasn't tested any other charge. The valence-band top is the perfect cell's highest level, moved by r²SCAN's step from its k-point to the true top, and the gap of 2.1 eV is HSE06's by our DFT code. These values leave out spin–orbit coupling, which narrows the ground state's gap by 0.20 eV.", "As the Fermi level rises through the gap, the defect's charge goes from +1 to −1. (+1/−1) lies 0.67 eV above the valence-band top and 1.41 eV below the conduction-band bottom. It takes more than one electron at once (negative U), and there the charge 0 lies 0.12 eV higher.", "Counting from the valence-band top, the study from r²SCAN's energies, in the same gap, has (+1/−1) at 0.58 eV.", "At a charge of −1, it has 3 S at 2.33 to 2.37 Å, where As had 3 S at 2.27 Å. At a charge of +1, it has 3 S at 2.11 to 2.15 Å, where As had 3 S at 2.27 Å, and lies 0.8 Å off the site.", "The remaining notes are on the crystal's structure and ground state.", "The ground state's band edges weren't searched for again with spin–orbit coupling, so its gap with that may be too wide."], "on_the_method": {"known_error": "Twenty donors' levels were 0.13 eV from measured ones on average, but the eight deeper than 0.1 eV were 0.3 off and the worst 1.2."}}, "run_times": {"this_property": ["Our DFT code, r²SCAN single point (24 atoms, 18 k-points): 18 s on 4 vCPUs (Intel Xeon).", "Our DFT code, HSE06 single point with band energies (24 atoms, 18 k-points, bands at 3 k-points): 1.7 min on 32 vCPUs (Intel Xeon).", "Our DFT code, r²SCAN single point with band energies (24 atoms, 32 k-points, bands at 4 k-points): 9 s on 16 vCPUs (Intel Xeon).", "Our DFT code, r²SCAN DFPT Γ-point phonons, permittivity and Born charges with their ground state (24 atoms, 36 k-points, further k-points of its own for the field's response): 3.0 min on 16 vCPUs (Intel Xeon).", "pydefect, finite-size charge corrections, 15 runs: 2 to 6 s each on 4 vCPUs, summing to 46 s.", "Its runs, timed or not, include those on the perfect crystal, and the semilocal search for the defect's structures."]}}